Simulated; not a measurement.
{"step": "SiBr3* → SiBr2* + Br*", "face": "hexagonal MoSi₂(10-11)", "about": "Part of a network of reactions for the thermal atomic layer deposition of MoSi2 on itself. The slab was cut from the crystal at rev-vdW-DF2's lattice (a = 4.612, c = 6.600 Å), and is 6.8 Å thick, with its lowest 45% of atoms held and Si outermost. In rev-vdW-DF2 it had the lowest surface energy, by only 0.7%, of 24 endings of 6 low-index faces that aren't polar, each in its smallest cell, at chemical potentials midway between those of the film's equilibria with its two neighbouring solids. In rev-vdW-DF2's tests of this slab with Cl, CO and an adatom, a finer k-mesh than the energies' moved an energy of adsorption by up to 0.02 eV (1.5%), a wider cell (where the site was the same) by 0.02 eV (1.3%), and more held layers by 0.03 eV (2.0%), where the percentages are of those energies' mean size. The solid MoSi2 of a cycle's reactions is the usual form, against which this one's static energy is +0.028 eV an atom in rev-vdW-DF2. The film is taken to be this form of the crystal, though it may grow in another, or be amorphous.", "method": "Plane-wave PAW DFT in our DFT code. rev-vdW-DF2 made the structures and vibrations, from starts that learned potentials proposed, and r²SCAN+rVV10, optB88-vdW and RPBE are single points on those structures. optB88-vdW is close kin to rev-vdW-DF2, so their agreement shows little, and RPBE has no dispersion, so it binds large fragments too weakly. A star marks what is adsorbed. Each fragment is alone in its cell on a clean face, where a film that grows is crowded and rough. Energies are electronic, with no zero-point energy unless they say so. The slab is Mo18Si42, with its lowest 27 atoms held, in a cell of 1.07 nm² by 22.5 Å, with a dipole correction. Its k-mesh is 2×2 shifted for structures and 3×3 for energies, which are extrapolated from a Gaussian smearing of 0.2 eV. Each energy had a search for lower electronic states. rev-vdW-DF2's also tested for a magnet, and the other methods have spin only where it found one. Wavenumbers are with the slab held still, so by the reduced mass the stretch of a bond to one of its atoms is too low, by up to about half where that atom is much the lighter. Reactants and products are each at their lowest found, and apart, from runs that aren't among those timed here. Atoms count as bonded within 1.22 times the sum of their covalent radii plus 0.1 Å, and hollows of different stacking aren't told apart.", "search": "The learned potential PET-MAD began 18 scans and 40 guesses with the bonds half made, and refined the lowest, which it also tried at 24 other places. Another learned potential climbed from 32 copies of the lowest tops. DFT tried 1 of the lowest paths, and a lower one may exist. Moves between sites and conformers are taken to be faster than the step. One calculator jumped between all these structures, which is the likely cause of any warning on its trajectory's energy.", "known_errors": ["Against 15 barriers of small molecules on Ru, Rh, Ir and NiAl, derived from measurements (three are those of functionals that match molecular beams, one of them RPBE), the mean absolute error was 0.41 eV (46% of the mean size) in rev-vdW-DF2, 0.50 (55%) in r²SCAN+rVV10, 0.35 (39%) in optB88-vdW and 0.16 (18%) in RPBE. On average rev-vdW-DF2 put the 7 from the gas 0.56 eV (77%) too low, the 5 splittings on the surface 0.29 eV (31%) too low and the 3 recombinations 0.28 eV (22%) too high. In rev-vdW-DF2, 29 differences between them of over 0.2 eV (0.87 on average) were 58% off, and 86% had the right sign. So rev-vdW-DF2 missed our pass mark (0.2 eV and 25%, with differences under 50% off and 85% right in sign). RPBE met it. Trends between faces are barely tested. No measured case had a halogen, a precursor or a large ligand, or was on Mo or a silicide.", "A random 162 steps were searched again on PET-MAD alone, about three times as hard and from another seed. In rev-vdW-DF2 its top was over 0.1 eV lower (about 14% of a typical barrier) in 24, and that much higher in 11. Only 10 of the lower ones were converged saddles that lead to the products, and those were at most 0.5 eV lower.", "As a test of the program alone, VASP made r²SCAN+rVV10 single points on the same structures for 1099 steps of smaller fragments without spin. Its barriers differed from our DFT code's by a mean 0.004 eV (0.6% of their mean size), and by at most 0.03."], "outcome": "The top is a saddle that was converged on DFT's forces, with a negative curvature along its mode. DFT relaxations from its two sides gave the structures before and after it. Those could stop at 0.05 eV/Å, so either may be a shelf and no true minimum.", "top_above_the_reactants_eV": {"rev-vdW-DF2": 0.12, "r²SCAN+rVV10": 0.16, "optB88-vdW": 0.13, "RPBE": 0.1, "range": "0.06 eV, 47% of their mean size (0.04 eV without RPBE)"}, "reaction_energy_eV": {"rev-vdW-DF2": -0.94, "r²SCAN+rVV10": -0.99, "optB88-vdW": -0.9, "RPBE": -0.89, "range": "0.10 eV, 11% of their mean size (0.09 eV without RPBE)", "signs": "agree"}, "rates": {"about": "By transition-state theory, at kT/h over the highest in free energy of the top and the two sides, with no tunnelling, diffusion or count of equivalent paths. Where two fragments meet, a constant is per site, and is to be multiplied by both coverages. The adsorbate's atoms vibrate harmonically on a rigid slab, with imaginary modes and those under 50 cm⁻¹ raised to that, which understates the entropy of what is loosely bound.", "°C": [200, 300, 400], "forward": {"rev-vdW-DF2_zero_point_change_to_the_top_eV": -0.02, "rev-vdW-DF2_prefactor_over_the_top_at_300_°C_per_s": "5.5e+12", "log10_rate_constant_per_s": {"rev-vdW-DF2": [11.6, 11.8, 12.0], "r²SCAN+rVV10": [11.1, 11.4, 11.7], "optB88-vdW": [11.5, 11.7, 11.9], "RPBE": [11.8, 12.0, 12.1], "range": [0.7, 0.6, 0.4], "range_without_RPBE": [0.5, 0.4, 0.3]}}, "backward": {"rev-vdW-DF2_zero_point_change_to_the_top_eV": -0.01, "rev-vdW-DF2_prefactor_over_the_top_at_300_°C_per_s": "6.6e+12", "log10_rate_constant_per_s": {"rev-vdW-DF2": [1.7, 3.6, 5.0], "r²SCAN+rVV10": [0.6, 2.8, 4.3], "optB88-vdW": [1.9, 3.9, 5.2], "RPBE": [2.4, 4.3, 5.6], "range": [1.8, 1.5, 1.3], "range_without_RPBE": [1.3, 1.1, 0.9]}}}, "in_rev-vdW-DF2": {"apart": {"SiBr3*": "Si to 1 Si; Br to 1 Mo and 1 Si", "Br*": "Br to 1 Mo and 1 Si", "SiBr2*": "Si to 1 Mo and 1 Si"}, "along_the_path": {"before": {"eV_against_the_top_on_the_structures_mesh": -0.12, "parting_Si2–Br4_Å": 2.45, "bonded": "Si to 1 Si; Br to 1 Mo and 1 Si"}, "top": {"eV_against_the_top_on_the_structures_mesh": 0.0, "parting_Si2–Br4_Å": 2.9, "bonded": "Si to 1 Si; Br to 1 Mo and 1 Si"}, "after": {"eV_against_the_top_on_the_structures_mesh": -0.6, "parting_Si2–Br4_Å": 4.04, "bonded": "Si to 2 Si; Br to 1 Mo and 1 Si"}}, "at_the_top": {"bonds_to_the_slab_Å": {"Si2–Si(s)": [2.34], "Br4–Si(s)": [2.52], "Br4–Mo(s)": [2.8]}, "own_bonds_Å": {"Br1–Si2": 2.24, "Si2–Br3": 2.24, "Si2–Br4": 2.9}, "bader_charge_e": -0.56, "bader_charges_e": {"Br1": -0.61, "Si2": 1.16, "Br3": -0.6, "Br4": -0.5}, "work_function_eV": {"clean": 5.07, "with_it": 4.83}, "d_band_centre_of_the_bonded_atoms_when_clean_eV": -0.1, "largest_move_of_a_slab_atom_Å": 0.91, "wavenumbers_cm-1": "111i 31 36 42 71 80 90 100 132 149 413 436", "structure_Å": "Br1 0.00 0.00 3.08; Si2 1.66 0.43 1.64; Br3 3.52 0.66 2.87; Br4 1.22 3.28 1.33; Si(s) 1.21 0.15 -0.64; Mo(s) 1.99 4.27 -1.18; Si(s) -0.97 2.68 0.21"}}, "doubts": ["Some of these results are doubtful; see the notes after them."], "notes_on_the_results": {"doubts": ["SiBr3* moves an atom of the slab by 1.1 Å, so it doesn't simply lie on the face as that was cut.", "Br* moves an atom of the slab by 0.8 Å, so it doesn't simply lie on the face as that was cut.", "The top moves an atom of the slab by 0.91 Å, so it doesn't simply lie on the face as that was cut."]}, "run_times": ["a search for a fragment's poses with the learned potential PET-MAD (64 atoms): 214 s on 16 vCPUs (AMD EPYC).", "a search for a step's saddles with the learned potential PET-MAD (64 atoms): 636 s on 16 vCPUs (Intel Xeon).", "rev-vdW-DF2 search for a saddle and its ends in our DFT code, with the learned potential PET-MAD choosing the steps (64 atoms): 197 s on 16 vCPUs (AMD EPYC).", "rev-vdW-DF2 relaxation of a slab in our DFT code (60 atoms): 35 s on 16 vCPUs (Intel Xeon).", "rev-vdW-DF2 single point on a slab in our DFT code, with a search for lower electronic states, 3 runs (60 to 64 atoms): 17 to 487 s each on 16 vCPUs (AMD EPYC, Intel Xeon).", "r²SCAN+rVV10 single point on a slab in our DFT code, with a search for lower electronic states, 2 runs (60 to 64 atoms): 47 to 61 s each on 16 vCPUs (AMD EPYC).", "optB88-vdW single point on a slab in our DFT code, with a search for lower electronic states, 2 runs (60 to 64 atoms): 41 to 101 s each on 16 vCPUs (Intel Xeon).", "RPBE single point on a slab in our DFT code, with a search for lower electronic states, 2 runs (60 to 64 atoms): 34 to 44 s each on 16 vCPUs (Intel Xeon).", "searches for saddles and their ends with a learned potential, and not DFT (64 atoms): 15 s on one shared H100.", "rev-vdW-DF2 force constants of an adsorbate by finite differences in our DFT code (64 atoms): 119 s on 16 vCPUs (AMD EPYC)."]}